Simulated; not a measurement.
{"formula": "LaRh2Cu4", "space_group": "I4/mmm", "property": "Bader charges", "method": {"name": "r²SCAN, with Bader's analysis of the density", "program": "our DFT code", "known_error": "In our tests on over 100 crystals, our DFT code's and VASP's mean charges of an element differed by 0.01 e in the median, and by about 0.3 e at most, in perchlorates, where our DFT code's match a calculation with all the electrons."}, "notes": ["A Bader charge is not an oxidation state: in a salt it's usually smaller, and in an alloy it also counts how the atoms share the space.", "Our own script averages the atoms' charges, and gives any maximum of the density on a bond between two like atoms of a non-metal or metalloid to those atoms.", "Electrons between the atoms, as in an electride, count as an atom's unless the density has a maximum there.", "The remaining notes are on the crystal's structure and ground state.", "r²SCAN can give a metal moments that are too large, or that the real one lacks, and can choose the wrong order."], "caution": "The crystal's structure or ground state is in some doubt; see the notes after the results.", "structure": {"cell": {"a": 6.436, "c": 5.138}, "sites": [["La", "2a", 0, 0, 0], ["Rh", "4d", 0, 0.5, 0.25], ["Cu", "8h", 0.3087, 0.3087, 0]], "relaxed_in": "r²SCAN", "starting_structure": "a calculated one from the Alexandria database"}, "values": {"mean_charges_e": {"La": 1.48, "Rh": -0.47, "Cu": -0.14}, "mean_basin_volumes_Å3": {"La": 19.2, "Rh": 17.4, "Cu": 13.1}}, "ground_state": {"method": "r²SCAN", "program": "our DFT code", "energy_above_hull_meV_per_atom": 111, "magnetic_order": "ferromagnetic"}, "notes_on_the_results": {"notes": ["The remaining notes are on the crystal's structure and ground state.", "The ground state leaves out spin–orbit coupling, which is strong on Rh, and can change or remove the moments, and with them the order and any gap."]}, "run_times": {"this_property": ["Our DFT code, r²SCAN single point with Bader charges (7 atoms, 864 k-points, spin-polarised): 2.3 min on 4 vCPUs (Intel Xeon)."]}}